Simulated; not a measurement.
{"formula": "Ca2Rh2Tl3", "space_group": "C2/m", "property": "orbital make-up of the electronic states", "method": {"name": "r²SCAN, with Löwdin's projections of the states", "program": "our DFT code", "known_error": "In our tests on 61 crystals, our DFT code and VASP agreed within 0.05 eV on a centre and 1 point on a share nine times in ten, but another choice of orbitals often changes a share by 10 to 60% of itself, and typically moves a centre by 0.1 eV, or by 0.3 for an early metal's d and 0.7 for a metal's p."}, "notes": ["Our DFT code projects the states on free atoms' orbitals, made orthogonal by Löwdin's method, and our own script averages over energy, so counts and shares are approximate.", "A shell's centre is the mean energy of the middle 80% of its filled states, over all its element's atoms, and its marks are the means around their 10% and 90% points. Its count includes its share of the bonds, so a formally empty shell has one too.", "Energies are from the Fermi level, and states are counted down to −12 eV, or −17 for Tl 6s and Tl 6p. A shell may have gaps between its marks, so its centre is a mean and needn't be a level. Weight in a distant band can pull a mark far out, and the centre too.", "Densities of states are of both spins, and are converged to about 5%, except beside narrow peaks and in dips. Those at the Fermi level are averaged over about 0.1 eV, so beside a steep edge they take in its tail.", "The rest of the states lies in shells that aren't named, such as most elements' outer s, or in no orbital, as between the atoms. Most metals' empty p shells aren't projected on, so their neighbours' counts and shares take in part of that weight.", "The empty d shell of Ca is projected on for the shares, and not for the counts.", "The d shell of Ca is wide enough to take in part of the neighbours' states, so its weight at the Fermi level can be too high.", "These states are calculated without spin–orbit coupling, which would split Tl 6p."], "values": {"filled_shells": {"Rh 4d": {"electrons_per_atom": 8.6, "centre_eV": -1.84, "lower_mark_eV": -3.0, "upper_mark_eV": -0.9}, "Tl 6s": {"electrons_per_atom": 1.4, "centre_eV": -6.83, "lower_mark_eV": -8.9, "upper_mark_eV": -2.7}, "Tl 6p": {"electrons_per_atom": 2.2, "centre_eV": -2.65, "lower_mark_eV": -6.9, "upper_mark_eV": -0.5}}, "states_at_the_fermi_level_per_eV_per_atom": 0.36, "mean_states_per_eV_per_atom_in_ranges_from_the_fermi_level": {"−1.5 to 0 eV": 0.72, "−0.3 to 0 eV": 0.37, "0 to 0.3 eV": 0.35, "0 to 1.5 eV": 0.47}, "shares_at_the_fermi_level_percent": {"Tl 6p": 41, "Rh 4d": 27, "Ca 3d": 14, "Tl 6s": 6, "the rest": 12}, "states_at_the_fermi_level_per_eV_per_atom_of_its_element": {"Ca 3d": 0.18, "Rh 4d": 0.35, "Tl 6s": 0.049, "Tl 6p": 0.35}}, "structure": {"cell": {"a": 10.398, "b": 4.273, "c": 7.775, "beta": 111.14}, "sites": [["Ca", "4i", 0.35, 0, 0.2123], ["Rh", "4i", 0.3676, 0, 0.8001], ["Tl", "2a", 0, 0, 0], ["Tl", "4i", 0.1338, 0, 0.4512]], "relaxed_in": "r²SCAN", "starting_structure": "a calculated one from the Open Quantum Materials Database"}, "ground_state": {"method": "r²SCAN", "program": "our DFT code", "energy_above_hull_meV_per_atom": 4, "magnetic_order": "none"}, "notes_on_the_results": {"notes": ["Within 1.5 eV of the Fermi level the density of states, per eV and atom and averaged over about 0.1 eV, is highest (1.47) at the lower end of that range. Within 1.5 eV of the Fermi level it is lowest (0.34) at +0.05 eV."]}, "run_times": {"this_property": ["Our DFT code, r²SCAN single point with density of states, 2 runs (7 atoms, 405 k-points, 2,601-point k-mesh for the density of states): 25 to 44 s each on 16 vCPUs.", "Of these, the runs added for the analysis of the shells (methods run: r²SCAN) used 6.7 vCPU-minutes.", "Of these, the runs added for the analysis of the Fermi level (methods run: r²SCAN) used 12 vCPU-minutes.", "A calculation may also rest on runs that weren't added for it."]}}